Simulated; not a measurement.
{"material": "amorphous C₇₁B₂₉ at 2.765 g/cm³", "family": "covalent amorphous films", "design": {"base": "C", "second": "B", "second_percent": 29, "third": null, "third_percent": 0, "fourth": null, "fourth_percent": 0, "packing": 88}, "nominal_atomic_percent": {"B": 29.0, "C": 71.0}, "method": "One cell of this glass, which learned potentials quenched from the melt and DFT then relaxed. One cell's values scatter about the glass's. Springs hindered gas molecules from forming while it was hot, and where there is Si they also hinder any O from bonding to C or H. The density is an input. So fast a quench leaves far more dangling bonds than a real film has, and the composition may really crystallise or unmix. VASP then calculated the cells in r²SCAN+rVV10 at one k-point, without spin. A cell counts as relaxed if no force is over 0.15 eV/Å. A learned potential proposes how the ions follow a strain or a field, and directions in which it slides are pinned. That can leave one cell's modulus a fifth too high. The moduli are Voigt's averages, an upper bound. Neighbours are counted within 0.4 Å of the sum of their covalent radii but not across four-membered rings, and their means are over the atoms other than hydrogen. The mean bond length averages each kind of bond's median, and leaves out bonds to hydrogen. The formation energy is from the elements' crystals and molecules, whose runs had their own cutoff and k-meshes, with no correction. The electrons' responses are plain r²SCAN's. The spectrum is of independent electrons on a finer mesh, with the empty bands raised by HSE06's shift. The index is at 633 nm, from ε∞ in a finite field, with that spectrum's dispersion. A defect's absorption can pull a cell's index below √ε∞.", "check_against_measurements": {"summary": "Against measurements on deposited films, at their measured densities, this method's mean error, and its root-mean-square error in a change, were: Young's modulus 15% high and 31% (9 cases, and 4 with no value); index 31% high and 76% (10 cases, and 7 with no value); dielectric constant κ 4% low and 23% (13 cases, and 1 with no value). Over amorphous materials of all sorts, they were 1% high and 2% for 50 bond lengths, and 1% high and 13% for 53 coordination numbers. The index did no better than predicting no change. No formation energy or thermal conductivity was compared.", "properties": {"Young's modulus": {"bar": "missed, with an error in a change of 31%, against a bar of 22% and 143% for predicting no change", "least_change_taken_as_resolved": "37%"}, "dielectric constant κ": {"bar": "missed, with an error in a change of 23%, against a bar of 15% and 40% for predicting no change", "least_change_taken_as_resolved": "27%"}, "mean bond length": {"bar": "missed, with an error in a change of 2.7% among films, against a bar of 2% and 22% for predicting no change", "least_change_taken_as_resolved": "4%"}, "mean coordination number": {"bar": "missed, with an error in a change of 13% (15% among films), against a bar of 10% and 69% for predicting no change", "least_change_taken_as_resolved": "17%"}}, "failed": {"refractive index": "an error in a change of 76%, against a bar of 3.5% and 18% for predicting no change"}}, "doubts": ["Its gap in r²SCAN is under 0.25 eV on the spectrum's finer mesh, and defect levels often inflate such a cell's ε∞, which here is 10.4."], "atoms_in_the_cell": {"B": 30, "C": 73}, "density_g_per_cm3": 2.765, "youngs_modulus_gpa": 485.597, "mean_coordination": 3.825, "mean_bond_length_angstrom": 1.578, "formation_energy_ev_per_atom": 0.47, "pressure_gpa": 6.545, "bulk_modulus_gpa": 278.33, "shear_modulus_gpa": 200.789, "electronic_dielectric_constant": 10.429, "hse06_gap_between_levels_at_gamma_ev": 0.644, "failures": [], "structure_from_the_learned_potential": {"cubic_cell_side_angstrom": 8.968, "positions_angstrom": {"B": [[1.052, 8.435, 2.261], [1.055, 6.667, 1.587], [1.49, 7.942, 4.128], [6.297, 4.406, 4.672], [4.912, 4.649, 0.175], [0.695, 5.961, 4.254], [4.342, 7.0, 0.935], [7.067, 5.102, 8.515], [2.169, 4.274, 2.963], [6.847, 0.859, 6.009], [5.722, 4.953, 2.002], [1.1, 7.472, 6.026], [5.03, 6.205, 4.157], [6.906, 2.245, 4.763], [5.444, 8.809, 4.145], [3.685, 1.825, 6.22], [7.983, 7.553, 3.604], [4.921, 8.275, 5.806], [3.209, 5.59, 2.266], [8.707, 1.892, 7.49], [7.646, 6.834, 7.429], [0.005, 1.629, 3.358], [8.26, 1.602, 0.095], [3.589, 6.353, 6.26], [8.117, 3.532, 5.606], [5.221, 8.869, 0.396], [7.153, 6.147, 2.911], [0.314, 4.387, 2.269], [3.114, 8.674, 2.398], [7.464, 7.607, 1.118]], "C": [[3.758, 3.456, 6.418], [6.853, 1.974, 0.605], [0.353, 6.134, 5.805], [6.995, 4.564, 1.088], [1.728, 5.101, 1.489], [0.868, 0.98, 2.3], [5.558, 2.999, 4.767], [4.655, 2.874, 3.62], [8.043, 5.437, 1.82], [2.402, 1.249, 2.593], [1.574, 4.629, 0.057], [3.564, 1.393, 7.699], [4.134, 2.526, 1.297], [2.017, 3.274, 8.447], [7.425, 3.17, 1.304], [5.62, 8.273, 2.721], [5.111, 2.499, 2.387], [3.824, 8.818, 4.783], [1.162, 2.855, 7.285], [5.786, 0.052, 6.939], [8.573, 6.558, 0.91], [6.538, 2.126, 2.155], [7.408, 1.667, 3.377], [3.958, 7.011, 8.435], [4.571, 8.366, 1.731], [5.562, 5.292, 7.868], [6.19, 2.875, 7.15], [0.882, 4.502, 3.798], [2.886, 2.039, 1.455], [8.829, 3.045, 1.632], [3.369, 4.189, 5.163], [0.598, 8.695, 5.254], [6.847, 0.645, 4.412], [8.557, 6.158, 8.487], [0.986, 3.822, 6.264], [7.239, 7.227, 5.062], [4.591, 3.122, 0.02], [7.463, 2.259, 6.445], [6.931, 7.768, 2.491], [5.769, 7.322, 4.965], [3.463, 3.027, 7.907], [0.556, 7.158, 3.175], [4.962, 0.862, 8.127], [3.244, 3.318, 3.875], [7.164, 4.788, 5.907], [7.78, 6.205, 5.99], [0.508, 1.823, 1.068], [1.007, 2.091, 4.519], [6.578, 8.219, 0.078], [4.437, 5.493, 1.351], [2.157, 0.96, 8.269], [2.457, 7.327, 6.677], [1.355, 0.986, 5.622], [5.02, 2.763, 6.126], [2.937, 1.053, 5.116], [6.732, 8.086, 7.704], [1.869, 2.06, 0.381], [2.798, 7.669, 7.949], [0.711, 5.305, 8.127], [6.511, 4.37, 7.22], [1.187, 1.403, 7.069], [3.032, 7.86, 3.865], [0.591, 3.474, 4.895], [2.461, 1.957, 3.97], [7.973, 8.581, 4.93], [4.518, 6.18, 7.476], [0.822, 5.097, 6.715], [3.484, 6.368, 3.693], [1.933, 7.971, 1.147], [3.477, 5.56, 4.98], [2.135, 8.531, 8.843], [5.741, 2.206, 8.489], [6.037, 5.266, 3.461]]}}, "structure_relaxed_by_dft": {"cubic_cell_side_angstrom": 8.968, "positions_angstrom": {"B": [[1.045, 8.444, 2.254], [1.121, 6.656, 1.591], [1.496, 7.957, 4.151], [6.24, 4.445, 4.657], [4.689, 4.601, 0.035], [0.68, 5.913, 4.213], [4.392, 7.043, 0.829], [7.3, 5.008, 8.475], [2.172, 4.257, 3.061], [6.836, 0.898, 6.026], [5.71, 4.995, 1.914], [0.993, 7.502, 6.079], [5.068, 6.266, 4.033], [6.878, 2.232, 4.775], [5.462, 8.753, 4.155], [3.844, 1.62, 6.257], [8.012, 7.55, 3.559], [4.956, 8.198, 5.841], [3.201, 5.601, 2.196], [8.711, 1.896, 7.522], [7.766, 6.906, 7.356], [8.953, 1.541, 3.438], [8.258, 1.632, 0.116], [3.422, 6.5, 6.178], [8.09, 3.527, 5.648], [5.18, 8.777, 0.358], [7.186, 6.157, 2.928], [0.342, 4.447, 2.239], [3.114, 8.724, 2.427], [7.471, 7.573, 1.085]], "C": [[4.055, 3.819, 6.67], [6.843, 2.018, 0.701], [0.381, 6.121, 5.774], [7.011, 4.667, 1.016], [1.76, 5.069, 1.542], [0.844, 0.991, 2.337], [5.551, 2.997, 4.809], [4.649, 2.85, 3.694], [8.077, 5.479, 1.819], [2.395, 1.258, 2.646], [1.658, 4.652, 0.052], [3.57, 1.415, 7.73], [4.124, 2.491, 1.359], [2.041, 3.283, 8.465], [7.551, 3.296, 1.073], [5.628, 8.267, 2.706], [5.096, 2.4, 2.45], [3.821, 8.776, 4.821], [1.151, 2.845, 7.327], [5.827, 0.055, 6.941], [8.645, 6.59, 0.896], [6.438, 1.94, 2.204], [7.381, 1.662, 3.398], [3.991, 7.096, 8.327], [4.544, 8.37, 1.75], [4.984, 4.939, 7.471], [6.217, 2.865, 7.208], [0.847, 4.444, 3.819], [2.867, 2.057, 1.513], [8.844, 3.148, 1.516], [3.406, 4.267, 5.276], [0.572, 8.689, 5.244], [6.833, 0.609, 4.444], [8.593, 6.137, 8.452], [0.989, 3.808, 6.288], [7.273, 7.2, 5.029], [4.578, 3.08, 0.09], [7.457, 2.266, 6.48], [6.939, 7.777, 2.453], [5.799, 7.291, 4.93], [3.478, 2.983, 7.963], [0.593, 7.158, 3.173], [4.988, 0.855, 8.156], [3.254, 3.335, 3.987], [7.135, 4.793, 5.894], [7.805, 6.178, 5.949], [0.502, 1.833, 1.1], [0.977, 2.059, 4.571], [6.529, 8.087, 0.044], [4.416, 5.525, 1.231], [2.169, 0.99, 8.329], [2.331, 7.451, 6.698], [1.348, 0.971, 5.665], [5.0, 2.746, 6.186], [2.921, 1.038, 5.174], [6.783, 8.077, 7.672], [1.862, 2.085, 0.426], [2.771, 7.763, 7.918], [0.812, 5.326, 8.129], [6.461, 4.428, 7.26], [1.177, 1.379, 7.107], [3.007, 7.857, 3.866], [0.538, 3.442, 4.938], [2.447, 1.959, 4.032], [7.966, 8.547, 4.877], [4.399, 6.263, 7.314], [0.876, 5.088, 6.711], [3.505, 6.344, 3.658], [1.974, 7.977, 1.158], [3.396, 5.603, 4.973], [2.157, 8.587, 8.873], [5.744, 2.201, 8.552], [6.031, 5.233, 3.385]]}}, "run_times": ["melt and quenches on learned NEPs in LAMMPS, and an anneal on PET-MAD-S 1.6, 6 runs (97 to 103 atoms): 7,009 to 7,510 s each on 4 vCPUs (AMD EPYC).", "r²SCAN+rVV10 relaxation in VASP, 5 runs (97 to 103 atoms): 400 to 1,859 s each on 16 vCPUs (AMD EPYC, Intel Xeon).", "r²SCAN response to a field in VASP, 2 runs (97 to 103 atoms): 581 to 610 s each on 16 vCPUs (Intel Xeon).", "r²SCAN+rVV10 force constants in VASP, with no result: 441 s on 16 vCPUs (AMD EPYC).", "r²SCAN+rVV10 elastic constants in VASP, 5 runs (97 to 103 atoms): 562 to 1,704 s each on 16 vCPUs (AMD EPYC, Intel Xeon).", "HSE06 levels in VASP, 4 runs (97 to 103 atoms): 67 to 131 s each on 16 vCPUs (AMD EPYC).", "r²SCAN optical spectrum in VASP, 4 runs (97 to 103 atoms): 293 to 352 s each on 16 vCPUs (AMD EPYC).", "r²SCAN+rVV10 force constants in VASP (103 atoms): 638 s on 16 vCPUs (AMD EPYC).", "r²SCAN response to a field in VASP, with no result, 2 runs: 68 to 5,985 s each on 16 vCPUs (AMD EPYC)."]}